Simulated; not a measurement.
{"formula": "Ca5Sn2Sb", "space_group": "I4/mcm", "property": "Mössbauer parameters", "of": {"nucleus": "121Sb"}, "method": {"name": "r²SCAN", "program": "dft", "known_error": "These runs use the DFT code's usual PAW data, as the ground state did."}, "notes": ["The parameters are for atoms at rest. Velocities are for the γ ray of 37.13 keV. The coupling is eQVzz, for the ground level's tabulated quadrupole moment Q of −543 mb (Stone, IAEA, INDC(NDS)-0833, 2021).", "The hyperfine field rests on the calculated magnetic order, leaves out its orbital and dipolar parts, and isn't given as a value. At Sb in Pd₂MnSb it was 15% too large (Phys. Rev. C 13, OSTI 7362589).", "Spin–orbit coupling is left out, which can move the gradients at and beside Sn and Sb. In our tests it moved some heavy elements' by next to nothing, and Bi's in Bi₂Se₃ by over half.", "The gradients are those of the magnetic state, whose order, uneven filling of the orbitals or slight distortion can give a site a gradient or an asymmetry that the structure's symmetry forbids.", "The remaining notes are on the crystal's structure and ground state.", "r²SCAN can choose the wrong magnetic order, or give one to a crystal that really has none."], "caution": "The crystal's structure or ground state is in some doubt; see the notes after the results.", "structure": {"cell": {"a": 8.151, "c": 15.023}, "sites": [["Ca", "4c", 0, 0, 0], ["Ca", "16l", 0.168, 0.668, 0.1454], ["Sn", "8h", 0.3731, 0.8731, 0], ["Sb", "4a", 0, 0, 0.25]], "relaxed_in": "r²SCAN", "starting_structure": "a calculated one from the Alexandria database"}, "values": {"sites": {"Sb": {"isomer_shift_mm_per_s": 1.24, "quadrupole_coupling_mm_per_s": -0.17, "Vzz_1e21_V_per_m2": 0.39, "asymmetry": 0, "Vzz_axis": "along c (towards a neighbouring Ca)", "contact_hyperfine_field_T": null}}}, "ground_state": {"method": "r²SCAN", "program": "dft", "energy_above_hull_meV_per_atom": 10, "magnetic_order": "antiferromagnetic"}, "notes_on_the_results": {"notes": ["At Sb the calculation gives a contact hyperfine field of size 9.6 T.", "By Löwdin's projections in the DFT code, Sb's valence shell holds 1.62 s and 4.26 p electrons, of which the p orbital along the axis of Vzz holds 1.42 electrons, and the two across it 1.42 each on average. These counts move charge from anions to cations, so they compare only between sites with like neighbours, and to about 0.03 electron. In our tests an imbalance of under 0.2 electron followed the gradient poorly. In a few test crystals an s electron was worth about −19 mm/s of shift, and a p electron +1.", "The isomer shift is against InSb, from the density at the nucleus by a straight line that is fitted to the measured shifts of 16 sites. How well it ranks similar crystals hasn't been tested.", "The remaining notes are on the crystal's structure and ground state.", "The ground state's band edges weren't searched for again with spin–orbit coupling, so its gap with that may be too wide.", "In r²SCAN, a gap as narrow as this crystal's is often half the real one, or less."]}, "run_times": {"this_property": ["r²SCAN single point with electric field gradients (32 atoms, 100 k-points, spin-polarised): 39 s on 16 vCPUs (Intel Xeon).", "r²SCAN single point (32 atoms, 100 k-points, spin-polarised): 1.8 min on 16 vCPUs (AMD EPYC).", "Together these used 39 vCPU-minutes."]}}